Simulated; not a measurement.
{"formula": "Ga4Cr2O9", "space_group": "P-3c1", "property": "electric field gradients and quadrupole couplings", "method": {"name": "r²SCAN+U (U = 1 eV on Cr)", "program": "dft", "known_error": "In our tests on 74 crystals, none a known magnet or with a U, 83 quadrupole couplings lay typically 10% from the measured ones, but small ones can be far off, and in four salts with nearly degenerate d orbitals Fe's Mössbauer splittings were mostly 1.6 to 3 times too large."}, "notes": ["The gradients are for atoms at rest. Vzz is the tensor's principal value of largest size. A coupling is the size of eQVzz/h, for the isotope's tabulated quadrupole moment Q (Stone, IAEA, INDC(NDS)-0833, 2021). A site's number counts its element's sites in the structure's order.", "The gradients are those of the magnetic state, whose order, uneven filling of the orbitals or slight distortion can give a site a gradient or an asymmetry that the structure's symmetry forbids. Where it makes a site's atoms differ, the largest is given. An NQR line leaves out the hyperfine field of that order, which would split it.", "The remaining notes are on the crystal's structure and ground state.", "In our tests on oxides, the gap in r²SCAN with a U missed measured ones by 0.5 eV on average, and was about as often too wide as too narrow.", "r²SCAN+U can choose the wrong magnetic order, or give one to a crystal that really has none."], "structure": {"cell": {"a": 4.99, "c": 13.472}, "sites": [["Ga", "4d", "1/3", "2/3", 0.0229], ["Ga", "4d", "1/3", "2/3", 0.3151], ["Cr", "4c", 0, 0, 0.1506], ["O", "6f", 0.3066, 0, 0.25], ["O", "12g", 0.03, 0.3633, 0.9168]], "relaxed_in": "r²SCAN+U (U = 1 eV on Cr)", "starting_structure": "a calculated one from the Alexandria database"}, "values": {"sites": {"Ga1": {"Vzz_1e21_V_per_m2": 2.81, "asymmetry": 0.0, "Vzz_axis": "along c", "isotope": "69Ga", "quadrupole_coupling_size_MHz": 11.6, "highest_NQR_line_MHz": 5.81}, "Ga2": {"Vzz_1e21_V_per_m2": 1.21, "asymmetry": 0.01, "Vzz_axis": "along c", "isotope": "69Ga", "quadrupole_coupling_size_MHz": 4.99, "highest_NQR_line_MHz": 2.49}, "Cr": {"Vzz_1e21_V_per_m2": 0.36, "asymmetry": 0.02, "isotope": "53Cr", "quadrupole_coupling_size_MHz": 1.3, "highest_NQR_line_MHz": 0.65}, "O1": {"Vzz_1e21_V_per_m2": -5.15, "asymmetry": 0.55, "isotope": "17O", "quadrupole_coupling_size_MHz": 3.19, "highest_NQR_line_MHz": 0.908}, "O2": {"Vzz_1e21_V_per_m2": -4.7, "asymmetry": 0.66, "isotope": "17O", "quadrupole_coupling_size_MHz": 2.91, "highest_NQR_line_MHz": 0.815}}}, "ground_state": {"method": "r²SCAN+U", "program": "dft", "energy_above_hull_meV_per_atom": 23, "magnetic_order": "antiferromagnetic"}, "notes_on_the_results": {"notes": ["By Löwdin's projections, Ga1's p orbital along the axis of Vzz holds 0.42 electrons, and the two across it 0.43 each on average; Ga2's p orbital along the axis of Vzz holds 0.42 electrons, and the two across it 0.44 each on average. These counts move charge from anions to cations, so they compare only between sites with like neighbours, and to about 0.03 electron. In our tests an imbalance of under 0.2 electron followed the gradient poorly."]}, "run_times": {"this_property": ["r²SCAN+U single point with electric field gradients (60 atoms, 72 k-points, spin-polarised): 57 s on 16 vCPUs (AMD EPYC).", "r²SCAN+U single point (60 atoms, 72 k-points, spin-polarised): 86 s on 16 vCPUs (AMD EPYC).", "Together these used 38 vCPU-minutes."]}}